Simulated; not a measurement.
{"fragment": "Al(C2H5)Cp", "formula": "AlC7H10", "abbreviations": {"Cp": "cyclopentadienyl, C5H5"}, "face": "Ni₂Al₃(10-11)", "about": "Part of a network of reactions for the thermal atomic layer deposition of Ni2Al3 on itself. The slab was cut from the crystal at rev-vdW-DF2's lattice (a = 4.023, c = 4.895 Å), and is 8.5 Å thick, with its lowest 56% of atoms held and Al outermost. In rev-vdW-DF2 it had the lowest surface energy of 27 endings of 9 low-index faces that aren't polar, each in its smallest cell, at chemical potentials midway between those of the film's equilibria with its two neighbouring solids. In rev-vdW-DF2's tests of this slab with Cl, CO and an adatom, a finer k-mesh than the energies' moved an energy of adsorption by up to 0.01 eV (0.9%), a wider cell (where the site was the same) by 0.01 eV (0.9%), and more held layers by 0.04 eV (2.9%), where the percentages are of those energies' mean size.", "method": "Plane-wave PAW DFT. rev-vdW-DF2 made the structures and vibrations, from starts that learned potentials proposed, and r²SCAN+rVV10, optB88-vdW and RPBE are single points on those structures. optB88-vdW is close kin to rev-vdW-DF2, so their agreement shows little, and RPBE has no dispersion, so it binds large fragments too weakly. A star marks what is adsorbed. Each fragment is alone in its cell on a clean face, where a film that grows is crowded and rough. Energies are electronic, with no zero-point energy unless they say so. The slab is Al60Ni30, with its lowest 50 atoms held, in a cell of 1.21 nm² by 25 Å, with a dipole correction. Its k-mesh is 2×2 shifted for structures and 3×3 for energies, which are extrapolated from a Gaussian smearing of 0.2 eV. Each energy had a search for lower electronic states. rev-vdW-DF2's also tested for a magnet, and the other methods have spin only where it found one. Free molecules and solids were relaxed in rev-vdW-DF2 too, in cells and meshes of their own, and each method has one cutoff for them and the slab. Atoms count as bonded within 1.22 times the sum of their covalent radii plus 0.1 Å, and hollows of different stacking aren't told apart. Wavenumbers are with the slab held still, so by the reduced mass the stretch of a bond to one of its atoms is too low, by up to about half where that atom is much the lighter.", "search": "The learned potential PET-MAD relaxed 112 starts, which were made by docking it at random sites. It then tried 96 changes to the lowest. Another learned potential relaxed 144 more starts. DFT relaxed 6 of the proposed structures. Its state came from none of those searches' starts, but from a second search or a saddle's descent.", "known_errors": ["Against 9 binding energies of H, O and small molecules on Ru, Rh and Ir, derived from measurements, the mean absolute error was 0.33 eV (29% of the mean size) in rev-vdW-DF2, 0.49 (43%) in r²SCAN+rVV10, 0.33 (29%) in optB88-vdW and 0.29 (25%) in RPBE. In rev-vdW-DF2, all of them were too strong. RPBE's error is mostly that of NH₃ and two alkanes, which it binds too weakly or not at all. In rev-vdW-DF2, 7 differences between them of over 0.2 eV (0.61 on average) were 25% off, and 100% had the right sign. So rev-vdW-DF2 missed our pass mark (0.2 eV and 25%, with differences under 50% off and 85% right in sign). Trends between faces are barely tested. No measured case had a halogen, a precursor or a large ligand, or was on Mo or a compound.", "In all 26 whole reactions that were checked against tabulated enthalpies (of metal halides, carbonyls and RuO₄), all four methods put the way from the gaseous precursor to the film too far uphill, by a mean 1.6 to 1.9 eV a molecule (47% to 57% of the mean size). Their spread doesn't show this error, and how it's shared among the steps is unknown.", "A random 75 early fragments were searched again, about three times as hard and from another seed. In rev-vdW-DF2 that found a state over 0.1 eV lower (3% of a mean formation energy) in 6 of them, by at most 0.8 eV. The larger ones among them had had about 50 to 65 starts on PET-MAD, where later ones have 112."], "first_starts_that_became_something_else_on_PET-MAD": {"Al(Cp)* + C2H5*": 15, "Al(C2H5)* + (Cp)*": 4}, "formation_energy_eV": {"reaction": "Al(solid) + 7 CH4(g) → Al(C2H5)(Cp)* + 9 H2(g)", "rev-vdW-DF2": 5.61, "r²SCAN+rVV10": 6.44, "optB88-vdW": 5.4, "RPBE": 7.54, "range": "2.14 eV, 34% of their mean size (1.04 eV without RPBE)", "signs": "agree"}, "in_rev-vdW-DF2": {"bonded": "Al to 4 Al; C to 1 Al (×3)", "bonds_to_the_slab_Å": {"Al1–Al(s)": [2.55, 2.69, 2.69, 2.86], "C13–Al(s)": [2.09], "C15–Al(s)": [2.16], "C17–Al(s)": [2.09]}, "own_bonds_Å": {"Al1–C2": 1.99, "C2–C5": 1.54, "C9–C11": 1.37, "C11–C13": 1.48, "Al1–C15": 2.38, "C13–C15": 1.56, "C9–C17": 1.48, "C15–C17": 1.56}, "bader_charge_e": -1.69, "bader_charges_e": {"Al1": 1.05, "C2": -0.64, "C5": 0.03, "C9": -0.1, "C11": -0.1, "C13": -0.54, "C15": -0.79, "C17": -0.54}, "work_function_eV": {"clean": 3.87, "with_it": 3.81}, "largest_move_of_a_slab_atom_Å": 0.39, "poses_and_their_eV_above_it_on_the_structures_mesh": [["Al to 4 Al; C to 1 Al (×3)", 0.0], ["Al to 4 Al; C to 1 Al (×3)", 0.27], ["Al to 4 Al; C to 1 Al (×3)", 0.3], ["Al to 4 Al; C to 1 Al (×5)", 0.5]], "structure_Å": "Al1 0.00 0.00 1.90; C2 0.36 0.61 3.76; H3 0.92 -0.19 4.29; H4 -0.60 0.71 4.29; C5 1.15 1.92 3.81; H6 2.13 1.83 3.30; H7 0.60 2.74 3.31; H8 1.35 2.25 4.84; C9 -1.78 -4.31 2.61; H10 -1.68 -5.35 2.90; C11 -2.95 -3.61 2.61; H12 -3.92 -4.02 2.90; C13 -2.77 -2.22 2.12; H14 -3.29 -1.45 2.72; C15 -1.22 -2.04 2.10; H16 -0.94 -1.57 3.07; C17 -0.64 -3.49 2.12; H18 0.28 -3.58 2.72; Al(s) -1.59 1.20 0.09; Al(s) 1.81 -0.83 0.09; Al(s) 1.08 1.81 -0.02; Al(s) -0.89 -1.49 0.04; Al(s) -3.61 -2.21 0.21; Al(s) -0.23 -4.23 0.21"}, "notes_on_the_results": {"doubts": ["It has a ring that lies on the slab, and holds its Al by only one carbon, so it's well on the way to splitting."]}, "run_times": ["a search for a fragment's poses with the learned potential PET-MAD (108 atoms): 1,273 s on 16 vCPUs (AMD EPYC).", "relaxations with a learned potential, and not DFT (108 atoms): 24 s on one shared H100.", "rev-vdW-DF2 relaxation of a slab, 7 runs (90 to 108 atoms): 31 to 506 s each on 16 vCPUs (AMD EPYC, Intel Xeon).", "rev-vdW-DF2 single point on a slab, with a search for lower electronic states, 3 runs (90 to 108 atoms): 43 to 650 s each on 16 vCPUs (AMD EPYC, Intel Xeon).", "r²SCAN+rVV10 single point on a slab, with a search for lower electronic states, 2 runs (90 to 108 atoms): 135 to 432 s each on 16 vCPUs (AMD EPYC, Intel Xeon).", "optB88-vdW single point on a slab, with a search for lower electronic states, 2 runs (90 to 108 atoms): 32 to 48 s each on 16 vCPUs (AMD EPYC).", "RPBE single point on a slab, with a search for lower electronic states, 2 runs (90 to 108 atoms): 42 to 51 s each on 16 vCPUs (AMD EPYC, Intel Xeon).", "rev-vdW-DF2 force constants of an adsorbate by finite differences in the DFT code, 3 runs (108 atoms): 435 to 1,162 s each on 16 vCPUs (AMD EPYC, Intel Xeon)."]}